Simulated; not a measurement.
{"step": "NHNH* → NHN* + H*", "face": "W(110)", "about": "Part of a network of reactions for the thermal atomic layer deposition of W on itself. The slab was cut from the crystal at rev-vdW-DF2's lattice (a = 3.172 Å), and is 6.7 Å thick, with its lowest 50% of atoms held. In rev-vdW-DF2's tests of this slab with Cl, CO and an adatom, a finer k-mesh than the energies' moved an energy of adsorption by up to 0.04 eV (2.1%), a wider cell (where the site was the same) by 0.010 eV (0.5%), and more held layers by 0.02 eV (0.8%), where the percentages are of those energies' mean size.", "method": "Plane-wave PAW DFT in our DFT code. rev-vdW-DF2 made the structures and vibrations, from starts that learned potentials proposed, and r²SCAN+rVV10, optB88-vdW and RPBE are single points on those structures. optB88-vdW is close kin to rev-vdW-DF2, so their agreement shows little, and RPBE has no dispersion, so it binds large fragments too weakly. A star marks what is adsorbed. Each fragment is alone in its cell on a clean face, where a film that grows is crowded and rough. Energies are electronic, with no zero-point energy unless they say so. The slab is W64, with its lowest 32 atoms held, in a cell of 1.14 nm² by 22.5 Å, with a dipole correction. Its k-mesh is 3×3 for structures and 3×3 for energies, which are extrapolated from a Gaussian smearing of 0.2 eV. Each energy had a search for lower electronic states. rev-vdW-DF2's also tested for a magnet, and the other methods have spin only where it found one. Wavenumbers are with the slab held still, so by the reduced mass the stretch of a bond to one of its atoms is too low, by up to about half where that atom is much the lighter. Reactants and products are each at their lowest found, and apart, from runs that aren't among those timed here. Free molecules and solids were relaxed in rev-vdW-DF2 too, in cells and meshes of their own, and each method has one cutoff for them and the slab. Atoms count as bonded within 1.22 times the sum of their covalent radii plus 0.1 Å, and hollows of different stacking aren't told apart.", "search": "The learned potential PET-MAD began 18 scans and 40 guesses with the bonds half made, and refined the lowest, which it also tried at 24 other places. Another learned potential climbed from 32 copies of the lowest tops. DFT tried 4 of the lowest paths, and a lower one may exist. Moves between sites and conformers are taken to be faster than the step. One calculator jumped between all these structures, which is the likely cause of any warning on its trajectory's energy.", "known_errors": ["Against 15 barriers of small molecules on Ru, Rh, Ir and NiAl, derived from measurements (three are those of functionals that match molecular beams, one of them RPBE), the mean absolute error was 0.41 eV (46% of the mean size) in rev-vdW-DF2, 0.50 (55%) in r²SCAN+rVV10, 0.35 (39%) in optB88-vdW and 0.16 (18%) in RPBE. On average rev-vdW-DF2 put the 7 from the gas 0.56 eV (77%) too low, the 5 splittings on the surface 0.29 eV (31%) too low and the 3 recombinations 0.28 eV (22%) too high. In rev-vdW-DF2, 29 differences between them of over 0.2 eV (0.87 on average) were 58% off, and 86% had the right sign. So rev-vdW-DF2 missed our pass mark (0.2 eV and 25%, with differences under 50% off and 85% right in sign). RPBE met it. Trends between faces are barely tested. No measured case had a halogen, a precursor or a large ligand, or was on Mo or a silicide.", "A random 162 steps were searched again on PET-MAD alone, about three times as hard and from another seed. In rev-vdW-DF2 its top was over 0.1 eV lower (about 14% of a typical barrier) in 24, and that much higher in 11. Only 10 of the lower ones were converged saddles that lead to the products, and those were at most 0.5 eV lower.", "As a test of the program alone, VASP made r²SCAN+rVV10 single points on the same structures for 1099 steps of smaller fragments without spin. Its barriers differed from our DFT code's by a mean 0.004 eV (0.6% of their mean size), and by at most 0.03."], "outcome": "The top is a saddle that was converged on DFT's forces, with a negative curvature along its mode. DFT relaxations from its two sides gave the structures before and after it. Those could stop at 0.05 eV/Å, so either may be a shelf and no true minimum.", "top_above_the_reactants_eV": {"rev-vdW-DF2": 1.17, "r²SCAN+rVV10": 1.2, "optB88-vdW": 1.23, "RPBE": 1.17, "range": "0.06 eV, 5% of their mean size (0.06 eV without RPBE)"}, "top_above_the_free_molecule_eV": {"rev-vdW-DF2": -2.7, "r²SCAN+rVV10": -3.05, "optB88-vdW": -2.58, "RPBE": -1.78, "range": "1.27 eV, 50% of their mean size (0.47 eV without RPBE)", "signs": "agree"}, "reaction_energy_eV": {"rev-vdW-DF2": -0.49, "r²SCAN+rVV10": -0.61, "optB88-vdW": -0.45, "RPBE": -0.48, "range": "0.16 eV, 32% of their mean size (0.16 eV without RPBE)", "signs": "agree"}, "rates": {"about": "By transition-state theory, at kT/h over the highest in free energy of the top and the two sides, with no tunnelling, diffusion or count of equivalent paths. Where two fragments meet, a constant is per site, and is to be multiplied by both coverages. The adsorbate's atoms vibrate harmonically on a rigid slab, with imaginary modes and those under 50 cm⁻¹ raised to that, which understates the entropy of what is loosely bound.", "°C": [200, 300, 400], "forward": {"rev-vdW-DF2_zero_point_change_to_the_top_eV": -0.18, "rev-vdW-DF2_prefactor_over_the_top_at_300_°C_per_s": "1.3e+13", "log10_rate_constant_per_s": {"rev-vdW-DF2": [2.5, 4.4, 5.8], "r²SCAN+rVV10": [2.2, 4.2, 5.6], "optB88-vdW": [1.9, 3.9, 5.4], "RPBE": [2.6, 4.5, 5.8], "range": [0.7, 0.6, 0.4], "range_without_RPBE": [0.6, 0.5, 0.4]}}, "backward": {"rev-vdW-DF2_zero_point_change_to_the_top_eV": -0.04, "rev-vdW-DF2_prefactor_over_the_top_at_300_°C_per_s": "1.4e+13", "log10_rate_constant_per_s": {"rev-vdW-DF2": [-4.2, -1.1, 1.1], "r²SCAN+rVV10": [-5.8, -2.4, -0.1], "optB88-vdW": [-4.3, -1.2, 1.0], "RPBE": [-4.1, -1.0, 1.2], "range": [1.7, 1.4, 1.3], "range_without_RPBE": [1.6, 1.3, 1.2]}}, "from_the_gas": {"about": "Of an ideal gas that is trapped at every collision, and then either leaves or takes this step, on 15 sites a nm².", "collisions_per_site_and_s_at_10_Pa": [15000.0, 13000.0, 12000.0], "log10_chance_per_collision": {"rev-vdW-DF2": [0.0, 0.0, 0.0], "r²SCAN+rVV10": [0.0, 0.0, 0.0], "optB88-vdW": [0.0, 0.0, 0.0], "RPBE": [0.0, 0.0, 0.0], "range": [0.0, 0.0, 0.0], "range_without_RPBE": [0.0, 0.0, 0.0]}}}, "in_rev-vdW-DF2": {"apart": {"NHNH*": "N to 2 W (×2)", "H*": "H to 3 W", "NHN*": "N to 3 W; N to 2 W"}, "along_the_path": {"before": {"eV_against_the_top_on_the_structures_mesh": -1.18, "parting_N1–H2_Å": 1.03, "bonded": "N to 2 W (×2)"}, "top": {"eV_against_the_top_on_the_structures_mesh": 0.0, "parting_N1–H2_Å": 1.46, "bonded": "N to 3 W; H to 1 W; N to 2 W"}, "after": {"eV_against_the_top_on_the_structures_mesh": -1.58, "parting_N1–H2_Å": 3.44, "bonded": "N to 3 W; H to 3 W; N to 2 W"}}, "at_the_top": {"bonds_to_the_slab_Å": {"N1–W(s)": [2.02, 2.44, 2.53], "H2–W(s)": [1.91], "N3–W(s)": [2.1, 2.18]}, "own_bonds_Å": {"N1–N3": 1.46, "N3–H4": 1.03}, "bader_charge_e": -1.27, "bader_charges_e": {"N1": -0.73, "H2": -0.06, "N3": -0.87, "H4": 0.4}, "work_function_eV": {"clean": 5.02, "with_it": 4.74}, "d_band_centre_of_the_bonded_atoms_when_clean_eV": 0.0, "largest_move_of_a_slab_atom_Å": 0.1, "wavenumbers_cm-1": "1218i 188 249 374 459 513 667 750 830 1207 1450 3346", "structure_Å": "N1 0.00 0.00 1.54; H2 -1.43 -0.28 1.59; N3 0.43 -1.39 1.62; H4 0.37 -1.75 2.58; W(s) -0.88 -1.84 0.04; W(s) -1.76 0.81 0.06; W(s) 1.02 0.89 0.05; W(s) 1.93 -1.80 0.09"}}, "notes": ["No barrier was sought between the gas and its adsorbed state."], "run_times": ["a search for a fragment's poses with the learned potential PET-MAD (68 atoms): 119 s on 16 vCPUs (AMD EPYC).", "a search for a step's saddles with the learned potential PET-MAD (68 atoms): 644 s on 16 vCPUs (Intel Xeon).", "rev-vdW-DF2 search for a saddle and its ends in our DFT code, with the learned potential PET-MAD choosing the steps, 2 runs (68 atoms): 1,365 to 1,589 s each on 16 vCPUs (AMD EPYC, Intel Xeon).", "rev-vdW-DF2 relaxation of a slab in our DFT code (64 atoms): 78 s on 16 vCPUs (Intel Xeon).", "rev-vdW-DF2 single point on a slab in our DFT code, with a search for lower electronic states, 3 runs (64 to 68 atoms): 35 to 337 s each on 16 vCPUs (AMD EPYC).", "r²SCAN+rVV10 single point on a slab in our DFT code, with a search for lower electronic states, 2 runs (64 to 68 atoms): 175 to 196 s each on 16 vCPUs (Intel Xeon).", "optB88-vdW single point on a slab in our DFT code, with a search for lower electronic states, 2 runs (64 to 68 atoms): 42 to 75 s each on 16 vCPUs (AMD EPYC).", "RPBE single point on a slab in our DFT code, with a search for lower electronic states, 2 runs (64 to 68 atoms): 36 to 45 s each on 16 vCPUs (AMD EPYC).", "searches for saddles and their ends with a learned potential, and not DFT (68 atoms): 20 s on one shared H100.", "rev-vdW-DF2 force constants of an adsorbate by finite differences in our DFT code (68 atoms): 1,301 s on 16 vCPUs (Intel Xeon)."]}